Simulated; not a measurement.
{"formula": "TiAg", "space_group": "P4/nmm", "property": "plasma frequency and Fermi velocity", "method": {"name": "r²SCAN", "program": "The DFT code and BoltzTraP2 26.3.1", "known_error": "In our tests on 28 metals, its plasma frequencies missed the measured ones by 13% in the median and were mostly too high, most of all in the magnets Fe and FeSn, at 1.7 and 2.6 times the measured."}, "caution": "Some of these results are doubtful; see the notes after them.", "values": {"plasma_frequency_eV": null, "rms_fermi_velocity_1e5_m_per_s": null, "resistivity_times_mean_free_path_1e-16_ohm_m2": null}, "structure": {"origin_choice": 2, "cell": {"a": 2.898, "c": 8.16}, "sites": [["Ti", "2c", 0.25, 0.25, 0.1158], ["Ag", "2c", 0.25, 0.25, 0.6274]], "relaxed_in": "r²SCAN", "starting_structure": "a calculated one from the Materials Project"}, "ground_state": {"method": "r²SCAN", "program": "dft", "energy_above_hull_meV_per_atom": 0, "magnetic_order": "none"}, "notes_on_the_results": {"notes": ["BoltzTraP2 interpolated the bands from 1734 irreducible k-points. The sums over the Fermi surface are at 300 K, without spin–orbit coupling. The plasma frequency is Drude's, unscreened. All electrons are taken to have one mean free path λ, which isn't calculated. Correlations that make electrons heavier are left out. The figures below failed a check, so they are only a guide, and aren't given as values.", "The plasma frequency is 4.88 eV in the ab plane and 3.49 along c, with a root mean square of 4.46. The root-mean-square velocity is 6.44 × 10⁵ m/s.", "The resistivity times λ is 16.8 × 10⁻¹⁶ Ω m² in the ab plane and 21.5 along c, with a harmonic mean of 18.1.", "These figures fail our check of the slopes at some points, where the interpolated ones are about 6% too steep."]}, "run_times": {"this_property": ["r²SCAN single point with band energies, 6 runs (4 atoms, 726 k-points): from 10 s (bands at 105 k-points) to 20 s (bands at 654 k-points) on 4 vCPUs, summing to 81 s.", "r²SCAN single point with band energies (4 atoms, 726 k-points, bands at 1,734 k-points): 8 s on 16 vCPUs (AMD EPYC).", "BoltzTraP2, band interpolation and Boltzmann transport, 4 runs (4 atoms, 4 bands): from 13 s (105 irreducible k-points) to 41 s (1,734 irreducible k-points) on 4 vCPUs (AMD EPYC), summing to 87 s.", "Together these used 13 vCPU-minutes."]}}